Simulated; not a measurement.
{"formula": "PdSn(BO3)2", "space_group": "P-1", "property": "elastic stiffness", "method": {"name": "r²SCAN, from the stresses under strains of about 1% with the atoms relaxed, at 0 K", "program": "dft", "known_error": "In our tests of r²SCAN on semiconductors and insulators without moments, the bulk modulus was typically 6% from the measured one (167 crystals), and the shear modulus 4%, mostly too high (57)."}, "notes": ["The constants are the independent ones, in Voigt's notation, with x along a and y in the plane of a and b.", "The first three moduli are a polycrystal's, as Hill's means of Reuss's and Voigt's bounds, and they give the sound speeds and the Debye temperature. The hydrostatic bulk modulus is a single crystal's, in the limit of zero pressure. The minimum conductivity is Cahill's estimate of what vibrations alone would carry in the same solid fully disordered, at high temperature, and isn't the crystal's.", "An elastically stable crystal can still have unstable vibrations.", "The values leave out spin–orbit coupling.", "The remaining notes are on the crystal's structure and ground state.", "In our tests on compounds of Rh, Ir, Pd, Pt or Au with oxygen or a halogen, the gap in r²SCAN was typically 30 to 50% narrower than HSE06's, which may itself be too wide."], "structure": {"cell": {"a": 4.723, "b": 4.782, "c": 5.529, "alpha": 87.88, "beta": 69.9, "gamma": 64.75}, "sites": [["Pd", "1a", 0, 0, 0], ["Sn", "1g", 0, 0.5, 0.5], ["B", "2i", 0.4534, 0.8046, 0.2671], ["O", "2i", 0.2033, 0.0855, 0.2459], ["O", "2i", 0.2438, 0.2128, 0.736], ["O", "2i", 0.4099, 0.5434, 0.2913]], "relaxed_in": "r²SCAN", "starting_structure": "a calculated one from the Alexandria database"}, "values": {"bulk_modulus_GPa": 140, "shear_modulus_GPa": 67.5, "young_modulus_GPa": 174, "poisson_ratio": 0.29, "elastically_stable": true, "elastic_constants_GPa": {"C11": 374, "C12": 118, "C13": 120, "C22": 218, "C23": 95.6, "C33": 167, "C44": 56.1, "C55": 79.5, "C66": 102, "C14": -32.6, "C15": 4.9, "C16": 32.5, "C24": -18.3, "C25": 8.0, "C26": 14.0, "C34": -31.5, "C35": 12.6, "C36": 7.4, "C45": 5.1, "C46": -9.0, "C56": -41.2}, "density_g_per_cm3": 5.41, "hydrostatic_bulk_modulus_GPa": 121, "bulk_modulus_bounds_GPa": [121, 158], "shear_modulus_bounds_GPa": [59.2, 75.8], "universal_anisotropy_index": 1.7, "bulk_over_shear_modulus": 2.07, "young_moduli_along_x_y_z_GPa": [265, 154, 102], "linear_compressibilities_along_x_y_z_per_TPa": [0.8, 2.48, 4.98], "longitudinal_sound_speed_km_per_s": 6.51, "transverse_sound_speed_km_per_s": 3.53, "mean_sound_speed_km_per_s": 3.94, "debye_temperature_K": 535, "minimum_lattice_thermal_conductivity_W_per_m_K": 1.6}, "ground_state": {"method": "r²SCAN", "program": "dft", "energy_above_hull_meV_per_atom": 86, "magnetic_order": "none"}, "run_times": {"this_property": ["r²SCAN relaxation in a fixed cell for the elastic constants, 13 runs (10 atoms, 180 k-points): from 6 s (1 step) to 14 s (5 steps) on 16 vCPUs (AMD EPYC), summing to 2.5 min."]}}